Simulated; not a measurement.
{"conductor": "Pt (fcc)", "space_group": "Fm-3m (225)", "shape": "a free-standing (111) film", "atoms_in_the_bare_cut's_repeat": "Pt5", "cover_on_the_upper_face": "O", "nominal_thickness_nm_at_PBEsol's_lattice": 1.13, "series": ["The (111) films of Pt (fcc), with O on the upper face", "Covers on the 1.13 nm (111) film of Pt (fcc)"], "about": "The ballistic conductance counts the channels that are open along the current, with the atoms at rest. It's the most that this perfect periodic structure could pass, with ideal contacts, and isn't a resistivity: a real line conducts far less once it's longer than a mean free path, and roughness can scatter its surface's states most.", "method": "Plane-wave PAW DFT in VASP, in PBEsol, r²SCAN, RPBE and PBEsol+SOC, at 450 eV, with the datasets O and Pt, about 13 Å of vacuum and no dipole correction. The structure is PBEsol's, and in r²SCAN and RPBE it's scaled evenly to that method's own bulk volume, without being relaxed again. PBEsol+SOC adds spin–orbit coupling to PBEsol's converged potential, without further self-consistency. The self-consistent run, which gives the work function, has a Gaussian smearing of 0.06 eV, and k-points that span 60 Å or more. In its fixed potential we took the bands and their slopes at 1530 k-points in PBEsol, on a mesh that is 3 times as fine near the Fermi level. Our own script then continued each level linearly across its cell of that mesh, found the chemical potential at 300 K, and averaged the number of open channels over the electrons' energies. The bulk's values are calculated likewise, along the same direction. The nominal thickness is that of a layer that holds the conductor's atoms at the bulk's mean volume for an atom. The adsorption energy is over the bare film and half of a molecule of O2, at 0 K and with no zero-point energy, so a negative one binds. 1 fΩ m² is 10⁻¹⁵ Ω m², and one quantum is 77.5 µS.", "structure_found_by": "It's a flat cut through the crystal. It keeps PBEsol's bulk lattice along its plane, in the shortest repeat. PBEsol relaxed all its atoms, both as cut and from a shaken start with no symmetry. The shaken one ended no lower, to within 4 meV, so PBEsol then relaxed the other. Longer repeats and other packings weren't searched, so it needn't be the lowest form, and a real film might reconstruct or break up. One O atom in each 2 of those repeats was then set on the upper face at 6 places in turn, and the whole film was shaken and relaxed in PBEsol. Those ended up to 1.23 eV apart, and PBEsol relaxed the lowest, in any symmetry that it nearly had and that cost it no energy. It did the same for the next that was over 0.02 eV higher, and this is the lower of the two. Other coverages, other orders and starts beneath the face weren't tried. The cover has one atom in every 2 repeats of the bare film, or 7.5 per nm². It's perfectly ordered, so it changes the bands but scatters nothing. Its atoms lie 2.8 Å apart, in rows that are 4.8 Å apart and run at 60° to [10-1] and 30° to [1-21]. PBEsol's relaxation has 0.1 eV of smearing, and k-points that span 40 Å or more. With those it also tried a start with parallel moments and one with mixed signs. No moment of 0.1 μB stayed that lowers the cell by 3 meV, so the final runs start with no spin.", "tests": "Our sums gave free electrons' exact conductance within 1% in one, two and three dimensions, but they can miscount at a node or a small gap, usually upwards, unless the mesh there is very fine. Several metals' bulk conductances are within about 1% of those that a second code, our DFT code, gave by another method, and CoSi's and CuAl2's within 3%. A finer mesh moved most tested bulks' by at most about 1%. In seven films, of Cu, Ru, Mo, NiAl, MoP, CoSi and NbAs, a cutoff of 600 eV, 5 Å more vacuum, denser k-points or a finer mesh for the bands moved r²SCAN's conductance by at most 1.1%, its excess energy by 0.4% and its work function by 0.03 eV (0.7%). ", "lab_check": "The conductance hasn't been checked against measurements. The work functions missed our check, on 24 clean faces of ten elements, in films of 1.5 nm or more, against Derry, Kern and Worth's recommended values (as arXiv:1902.07811 quotes them). On average r²SCAN's were 0.28 eV (5.9%) off, PBEsol's 0.20 eV (4.2%) and RPBE's 0.41 eV (8.7%), mostly too low, where our mark was 5%. Their changes between faces were 38 to 43% off, against a mark of 35%, though about 89% had the right sign.", "results": {"PBEsol": {"ballistic_conductance_along": {"[10-1]": {"in_quanta_of_2e2_over_h_per_nm_of_width": 16.7, "per_area_of_the_cross_section_per_fOhm_m2": 1.15, "the_bulk's_per_fOhm_m2": 2.14, "over_the_bulk's": 0.537, "over_the_bare_film's": 0.59, "quanta_with_the_chemical_potential_shifted_by_eV": {"-0.2": 19.8, "-0.1": 19.0, "+0.1": 15.5, "+0.2": 14.1}, "conductivity_over_the_bulk's_if_all_states_had_one_lifetime": 0.302}, "[1-21]": {"in_quanta_of_2e2_over_h_per_nm_of_width": 17.7, "per_area_of_the_cross_section_per_fOhm_m2": 1.21, "the_bulk's_per_fOhm_m2": 2.17, "over_the_bulk's": 0.56, "over_the_bare_film's": 0.652, "quanta_with_the_chemical_potential_shifted_by_eV": {"-0.2": 19.9, "-0.1": 19.5, "+0.1": 16.3, "+0.2": 15.0}, "conductivity_over_the_bulk's_if_all_states_had_one_lifetime": 0.356}}, "density_of_states_at_the_chemical_potential_per_eV_and_atom_of_the_conductor": 1.75, "the_bulk's_density_of_states": 2.0, "mean_of_the_two_faces'_work_functions_eV": 5.91, "adsorption_energy_eV_per_atom": -1.14}, "r²SCAN": {"lengths_scaled_by": 1.0068, "ballistic_conductance_along": {"[10-1]": {"in_quanta_of_2e2_over_h_per_nm_of_width": 15.7, "per_area_of_the_cross_section_per_fOhm_m2": 1.07, "the_bulk's_per_fOhm_m2": 2.03, "over_the_bulk's": 0.527, "over_the_bare_film's": 0.579, "quanta_with_the_chemical_potential_shifted_by_eV": {"-0.2": 18.7, "-0.1": 17.9, "+0.1": 14.6, "+0.2": 13.7}, "conductivity_over_the_bulk's_if_all_states_had_one_lifetime": 0.3}, "[1-21]": {"in_quanta_of_2e2_over_h_per_nm_of_width": 16.8, "per_area_of_the_cross_section_per_fOhm_m2": 1.14, "the_bulk's_per_fOhm_m2": 2.06, "over_the_bulk's": 0.554, "over_the_bare_film's": 0.646, "quanta_with_the_chemical_potential_shifted_by_eV": {"-0.2": 19.0, "-0.1": 18.8, "+0.1": 15.7, "+0.2": 14.7}, "conductivity_over_the_bulk's_if_all_states_had_one_lifetime": 0.359}}, "density_of_states_at_the_chemical_potential_per_eV_and_atom_of_the_conductor": 1.59, "the_bulk's_density_of_states": 1.97, "mean_of_the_two_faces'_work_functions_eV": 5.95, "adsorption_energy_eV_per_atom": -1.06}, "RPBE": {"lengths_scaled_by": 1.0189, "ballistic_conductance_along": {"[10-1]": {"in_quanta_of_2e2_over_h_per_nm_of_width": 16.0, "per_area_of_the_cross_section_per_fOhm_m2": 1.08, "the_bulk's_per_fOhm_m2": 2.01, "over_the_bulk's": 0.535, "over_the_bare_film's": 0.587, "quanta_with_the_chemical_potential_shifted_by_eV": {"-0.2": 19.1, "-0.1": 18.4, "+0.1": 14.4, "+0.2": 13.2}, "conductivity_over_the_bulk's_if_all_states_had_one_lifetime": 0.295}, "[1-21]": {"in_quanta_of_2e2_over_h_per_nm_of_width": 17.0, "per_area_of_the_cross_section_per_fOhm_m2": 1.14, "the_bulk's_per_fOhm_m2": 2.04, "over_the_bulk's": 0.559, "over_the_bare_film's": 0.649, "quanta_with_the_chemical_potential_shifted_by_eV": {"-0.2": 19.5, "-0.1": 19.0, "+0.1": 15.4, "+0.2": 14.3}, "conductivity_over_the_bulk's_if_all_states_had_one_lifetime": 0.352}}, "density_of_states_at_the_chemical_potential_per_eV_and_atom_of_the_conductor": 1.88, "the_bulk's_density_of_states": 2.21, "mean_of_the_two_faces'_work_functions_eV": 5.72, "adsorption_energy_eV_per_atom": -0.68}, "PBEsol+SOC": {"ballistic_conductance_along": {"[10-1]": {"in_quanta_of_2e2_over_h_per_nm_of_width": 14.4, "per_area_of_the_cross_section_per_fOhm_m2": 0.984, "the_bulk's_per_fOhm_m2": 1.76, "over_the_bulk's": 0.558, "over_the_bare_film's": 0.627, "quanta_with_the_chemical_potential_shifted_by_eV": {"-0.2": 16.1, "-0.1": 15.8, "+0.1": 13.1, "+0.2": 12.7}, "conductivity_over_the_bulk's_if_all_states_had_one_lifetime": 0.349}, "[1-21]": {"in_quanta_of_2e2_over_h_per_nm_of_width": 15.9, "per_area_of_the_cross_section_per_fOhm_m2": 1.09, "the_bulk's_per_fOhm_m2": 1.77, "over_the_bulk's": 0.613, "over_the_bare_film's": 0.72, "quanta_with_the_chemical_potential_shifted_by_eV": {"-0.2": 17.3, "-0.1": 17.3, "+0.1": 14.6, "+0.2": 14.1}, "conductivity_over_the_bulk's_if_all_states_had_one_lifetime": 0.43}}, "density_of_states_at_the_chemical_potential_per_eV_and_atom_of_the_conductor": 1.53, "the_bulk's_density_of_states": 1.74}}, "agreement_on_the_conductance_per_area": {"[10-1]": {"range_across_methods_as_percent_of_their_mean": 15, "it_is": "below the bulk's in every method"}, "[1-21]": {"range_across_methods_as_percent_of_their_mean": 11, "it_is": "below the bulk's in every method"}}, "inside_the_film": {"about": "In PBEsol. The shares of the conductance along [10-1] weigh each state by its projections on the atoms' spheres, which favour d orbitals.", "layers": 5, "spacings_of_the_top_layers_in_the_bulk_and_here_A": [[2.262, 2.288], [2.262, 2.267], [2.262, 2.253]], "the_cover": {"atoms_per_nm2": 7.5, "height_over_the_conductor's_highest_atom_A": 1.12, "bonds_within_1.25_times_its_shortest_A": {"Pt": [2.01, 2.01, 2.01]}, "percent_of_the_conductance": 1.3}, "percent_of_the_conductance_by_layer_from_the_top": [["Pt2", 9.8], ["Pt2", 19.4], ["Pt2", 22.0], ["Pt2", 25.4], ["Pt2", 22.2]]}, "structure_in_PBEsol": {"repeat_A": [[4.1548, 2.3988, 0.0], [-1.3849, 2.3988, 0.0]], "currents'_directions": {"[10-1]": [1.0, 0.0, 0.0], "[1-21]": [0.0, -1.0, 0.0]}, "atoms_A": [["Pt", 1.379, 0.885, 7.486], ["Pt", -0.017, 0.079, 9.78], ["Pt", 2.741, 1.672, 12.022], ["Pt", 1.331, 0.857, 14.224], ["Pt", -0.125, 0.017, 16.647], ["Pt", 2.779, 3.293, 7.49], ["Pt", 1.368, 2.478, 9.756], ["Pt", 4.108, 4.06, 12.019], ["Pt", 2.72, 3.258, 14.352], ["Pt", 1.352, 2.469, 16.504], ["O", 1.381, -0.713, 17.768]]}, "run_times": ["PBEsol relaxation of a bulk crystal, in VASP, 2 runs (1 atoms): 8 to 11 s each on 16 vCPUs (AMD EPYC).", "PBEsol bands of a bulk crystal, in VASP (1 atoms): 111 s on 16 vCPUs (AMD EPYC).", "r²SCAN relaxation of a bulk crystal, in VASP, 2 runs (1 atoms): 14 to 28 s each on 16 vCPUs (AMD EPYC).", "r²SCAN bands of a bulk crystal, in VASP (1 atoms): 319 s on 16 vCPUs (AMD EPYC).", "RPBE relaxation of a bulk crystal, in VASP, 2 runs (1 atoms): 6 to 22 s each on 16 vCPUs (AMD EPYC).", "RPBE bands of a bulk crystal, in VASP (1 atoms): 39 s on 16 vCPUs (AMD EPYC).", "PBEsol bands with spin–orbit coupling of a bulk crystal, in VASP (1 atoms): 564 s on 16 vCPUs (AMD EPYC).", "PBEsol relaxation of a film, in VASP, 13 runs (5 to 11 atoms): 29 to 2,033 s each on 16 vCPUs (AMD EPYC, Intel Xeon).", "PBEsol single point of a film, in VASP, 7 runs (5 to 11 atoms): 47 to 307 s each on 16 vCPUs (AMD EPYC, Intel Xeon).", "PBEsol bands of a film, in VASP, 2 runs (5 to 11 atoms): 422 to 4,549 s each on 16 vCPUs (AMD EPYC, Intel Xeon).", "PBEsol single point of a bulk crystal, in VASP (1 atoms): 41 s on 16 vCPUs (AMD EPYC).", "r²SCAN bands of a film, in VASP, 2 runs (5 to 11 atoms): 993 to 8,055 s each on 16 vCPUs (AMD EPYC).", "r²SCAN single point of a bulk crystal, in VASP (1 atoms): 48 s on 16 vCPUs (AMD EPYC).", "RPBE bands of a film, in VASP, 2 runs (5 to 11 atoms): 416 to 4,602 s each on 16 vCPUs (AMD EPYC, Intel Xeon).", "RPBE single point of a bulk crystal, in VASP (1 atoms): 27 s on 16 vCPUs (Intel Xeon).", "PBEsol bands with spin–orbit coupling of a film, in VASP, 2 runs (5 to 11 atoms): 1,266 to 15,730 s each on 16 vCPUs (AMD EPYC).", "PBEsol relaxation of a molecule, in VASP, 2 runs (2 atoms): 14 to 30 s each on 16 vCPUs (AMD EPYC).", "PBEsol single point of a molecule, in VASP (2 atoms): 14 s on 16 vCPUs (AMD EPYC).", "r²SCAN single point of a film, in VASP (5 atoms): 189 s on 16 vCPUs (Intel Xeon).", "r²SCAN relaxation of a molecule, in VASP, 2 runs (2 atoms): 24 to 63 s each on 16 vCPUs (AMD EPYC).", "r²SCAN single point of a molecule, in VASP (2 atoms): 34 s on 16 vCPUs (AMD EPYC).", "RPBE single point of a film, in VASP (5 atoms): 65 s on 16 vCPUs (AMD EPYC).", "RPBE relaxation of a molecule, in VASP, 2 runs (2 atoms): 17 to 28 s each on 16 vCPUs (AMD EPYC).", "RPBE single point of a molecule, in VASP (2 atoms): 13 s on 16 vCPUs (AMD EPYC)."]}